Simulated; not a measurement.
{"formula": "Sr2PtSb2", "space_group": "C2/m", "property": "Bader charges", "method": {"name": "r²SCAN+rVV10, with Bader's analysis of the density", "program": "our DFT code", "known_error": "In our tests on over 100 crystals, our DFT code's and VASP's mean charges of an element differed by 0.01 e in the median, and by about 0.3 e at most, in perchlorates, where our DFT code's match a calculation with all the electrons."}, "notes": ["Sites are numbered by element in the order of the structure's list, and are given only where an element's atoms differ by 0.05 e or more.", "A Bader charge is not an oxidation state: in a salt it's usually smaller, and in an alloy it also counts how the atoms share the space.", "Our own script averages the atoms' charges, and gives any maximum of the density on a bond between two like atoms of a non-metal or metalloid to those atoms.", "Electrons between the atoms, as in an electride, count as an atom's unless the density has a maximum there.", "The values leave out spin–orbit coupling."], "structure": {"cell": {"a": 11.801, "b": 4.621, "c": 11.906, "beta": 115.56}, "sites": [["Sr", "4i", 0.0887, 0, 0.3963], ["Sr", "4i", 0.3012, 0, 0.8581], ["Pt", "4i", 0.4352, 0, 0.1893], ["Sb", "4i", 0.045, 0, 0.9062], ["Sb", "4i", 0.3666, 0, 0.3751]], "relaxed_in": "r²SCAN+rVV10", "starting_structure": "a calculated one from the Alexandria database"}, "values": {"mean_charges_e": {"Sr": 1.4, "Pt": -1.24, "Sb": -0.78}, "charges_of_unlike_sites_e": {"Sr1": 1.38, "Sr2": 1.43, "Sb1": -0.48, "Sb2": -1.09}, "mean_basin_volumes_Å3": {"Sr": 20.2, "Pt": 31.2, "Sb": 37.4}}, "ground_state": {"method": "r²SCAN+rVV10", "program": "our DFT code", "energy_above_hull_meV_per_atom": 57, "magnetic_order": "none"}, "run_times": {"this_property": ["Our DFT code, r²SCAN+rVV10 single point with Bader charges (10 atoms, 384 k-points): 20 s on 16 vCPUs (AMD EPYC)."]}}